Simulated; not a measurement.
{"formula": "Ba6RhF", "space_group": "C2/m", "property": "relaxed structure and formation energy", "method": {"name": "r²SCAN+rVV10", "program": "dft", "known_error": "On layered crystals in our tests, it missed measured formation enthalpies by 0.08 eV per atom and volumes by 1.9% on average. Its competing phases and elements may have used any of our builds. Put on one zero, their energies agreed within 0.13 meV per atom in nine of ten, but about one magnetic run in fifty ended in another state."}, "notes": ["A learned potential took the relaxation's first steps, and DFT finished it. No distortion of lower symmetry was looked for, except any that an order of spins or orbitals brings, so the crystal may be unstable against one.", "The hull is built from a list of measured and predicted phases of these elements, in the same method. Most of those were relaxed by a learned potential and then loosely by DFT, which in a few left the potential's cell as it was.", "In our tests the cohesive energies of 22 transition metals missed by 0.4 eV per atom on average, and a compound carries its elements' errors in proportion.", "The states at the Fermi level are averaged over about 0.1 eV.", "A label such as Ba1 counts that element's sites, in the structure's order.", "The formation energy is relative to bcc Ba, fcc Rh and F₂ molecules.", "Our list of phases has no other structure of this formula, so none was compared."], "caution": "Some of these results are doubtful; see the notes after them.", "values": {"formation_energy_eV_per_atom": -0.828, "energy_above_hull_meV_per_atom": 83, "cohesive_energy_eV_per_atom": 3.34, "band_gap_eV": 0.0, "states_at_fermi_level_per_eV_per_atom": 0.68, "unenhanced_sommerfeld_coefficient_mJ_per_K2_per_mol_of_atoms": 1.61, "density_g_per_cm3": 4.33, "volume_Å3_per_atom": 45.3, "magnetic_order": "ferromagnetic", "kind_of_order_is_decided_in_this_method": true, "net_moment_μB_per_formula_unit": 0.87, "dimensions_of_bonding": 2, "is_polar": false, "nearest_neighbours_Å": {"Ba–F": 2.88, "Ba–Rh": 3.01}, "neighbours": {"Ba1": "1 Rh at 3.08 Å and 1 F at 3.28 Å (Rh–Ba–F 179°)", "Ba2": "1 F at 2.88 Å and 1 Rh at 3.01 Å (F–Ba–Rh 94°)", "Rh": "6 Ba (4 at 3.01 and 2 at 3.08 Å) [octahedron, angles 84 to 96°]", "F": "6 Ba (4 at 2.88 and 2 at 3.28 Å) [FBa₆ octahedron, uneven bonds]"}, "lowest_mixture_of_other_formulas": [{"formula": "Ba6Rh", "space_group": "Pnma", "share_of_atoms": 0.656, "formation_energy_eV_per_atom": -0.14, "structure_is_from": "Alexandria"}, {"formula": "BaF2", "space_group": "Fm-3m", "share_of_atoms": 0.188, "formation_energy_eV_per_atom": -4.222, "structure_is_from": "the Materials Project"}, {"formula": "Ba4Rh", "space_group": "P3_121", "share_of_atoms": 0.156, "formation_energy_eV_per_atom": -0.175, "structure_is_by_analogy": true}], "energy_above_that_mixture_meV_per_atom": 83}, "structure": {"cell": {"a": 7.704, "b": 13.195, "c": 7.678, "beta": 111.8}, "sites": [["Ba", "4i", 0.2392, 0, 0.7549], ["Ba", "8j", 0.238, 0.3483, 0.7422], ["Rh", "2a", 0, 0, 0], ["F", "2d", 0, 0.5, 0.5]], "relaxed_in": "r²SCAN+rVV10", "before_relaxation": {"source": "a calculated one from the Alexandria database", "space_group": "C2/m", "cell": {"a": 7.903, "b": 13.306, "c": 7.901, "beta": 112.53}, "sites": [["Ba", "4i", 0.235, 0, 0.7625], ["Ba", "8j", 0.2385, 0.3471, 0.7437], ["Rh", "2a", 0, 0, 0], ["F", "2d", 0, 0.5, 0.5]]}}, "notes_on_the_results": {"notes": ["The strongest bonds, judged by their lengths, form layers, and the shortest contact between those is Ba–Ba at 4.59 Å.", "DFT often gives a metal weak moments that the real one lacks, so this one's may not be real.", "The Ba–Ba contact of 4.59 Å isn't counted as a bond, but is at most 5% longer than the bonds in Ba metal, so the crystal's bonding may well be three-dimensional after all."]}, "run_times": {"relaxation_and_ground_state": ["The learned potential PET-MAD, first guess at the structure, which DFT may not use (8 atoms): 11 s on 4 vCPUs (AMD EPYC).", "r²SCAN+rVV10 single point, 2 runs (8 atoms): 11 s (5×5×5 k-mesh, light settings) and 27 s (3×3×3 k-mesh, spin-polarised) on 4 vCPUs (AMD EPYC).", "r²SCAN+rVV10 single point, 7 runs (8 atoms, 5×5×5 k-mesh, spin-polarised, light settings): 15 to 48 s each on 16 vCPUs, summing to 3.5 min.", "r²SCAN+rVV10 relaxation, 4 runs (8 atoms): from 21 s (96 k-points, 8 steps) to 80 s (256 k-points, spin-polarised, 4 steps) on 16 vCPUs, summing to 3.2 min.", "r²SCAN+rVV10 single point with band energies (8 atoms, 256 k-points, bands at 185 k-points, spin-polarised): 43 s on 16 vCPUs (AMD EPYC).", "Together these used 2.1 vCPU-hours."]}}